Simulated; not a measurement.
{"formula": "Co3Ni12Pt", "space_group": "P4/mmm", "property": "magnetic ground state among collinear orders", "method": {"name": "r²SCAN", "program": "dft", "known_error": "On metals of V to Ni other than oxides and halides in our tests, it told rightly whether a magnet has a net moment or is an antiferromagnet in 82 of 96, made strong magnets' net moments 14% too large on average, and gave moments to 13 of 22 that have no magnetic order. Its competing phases and elements may have used any of our builds. Put on one zero, their energies agreed within 0.13 meV per atom in nine of ten, but about one magnetic run in fifty ended in another state."}, "notes": ["The moments are spins alone, and a site's is that within a sphere whose radius is about 0.4 of its atom's shortest bond.", "A label such as Co1 counts that element's sites, in the structure's order.", "The values with spin–orbit coupling rest on a further run, with no atom moved and the spins started along c. All the others leave it out.", "Moments that are too large can reverse the polarisation's sign, as they do in iron.", "r²SCAN puts the magnetic metals Cr, Fe and Co too low in energy beside many of their compounds, so one that has been made can seem unstable, most of all where that element is among its competing phases.", "In our tests r²SCAN made most magnetic metals' net moments too large, a few by over half. A weak moment can be several times too large, and even a large one may not be real."], "caution": "Some of these results are doubtful; see the notes after them.", "structure": {"cell": {"a": 3.568, "c": 13.775}, "sites": [["Co", "1a", 0, 0, 0], ["Co", "2g", 0, 0, 0.2448], ["Ni", "1c", 0.5, 0.5, 0], ["Ni", "1d", 0.5, 0.5, 0.5], ["Ni", "2h", 0.5, 0.5, 0.2447], ["Ni", "4i", 0, 0.5, 0.1222], ["Ni", "4i", 0, 0.5, 0.3657], ["Pt", "1b", 0, 0, 0.5]], "relaxed_in": "r²SCAN", "starting_structure": "a calculated one from the Alexandria database"}, "values": {"magnetic_order": "ferromagnetic", "kind_of_order_is_decided_in_this_method": true, "net_moment_μB_per_formula_unit": 15.2, "magnetisation_T": 1.01, "site_moments_μB": {"Co1": 2.06, "Co2": 2.07, "Ni1": 0.7, "Ni2": 0.79, "Ni3": 0.79, "Ni4": 0.84, "Ni5": 0.85, "Pt": 0.31}, "spin_polarisation_at_fermi_level_percent": -71, "with_spin_orbit": {"sizes_of_spin_moments_μB": {"Co": 2.06, "Ni": {"from": 0.68, "to": 0.84}, "Pt": 0.3}, "net_spin_moment_μB_per_formula_unit": 15.02}, "without_it_on_the_same_k_points": {"sizes_of_spin_moments_μB": {"Co": 2.06, "Ni": {"from": 0.68, "to": 0.85}, "Pt": 0.31}, "net_spin_moment_μB_per_formula_unit": 15.1}, "list_of_orders": [{"order": "parallel spins", "energy_meV_per_magnetic_atom": 0}, {"order": "spins opposed in none of the Co2–Ni5 pairs at 2.44 Å, none of the Co1–Ni4 pairs at 2.45 Å, none of the Ni1–Ni4 pairs at 2.45 Å, none of the Ni3–Ni4 pairs at 2.46 Å and all of the Ni5–Ni5 pairs at 3.70 Å (0.8 μB on only 11/12 of the Ni)", "energy_meV_per_magnetic_atom": 8.4}, {"order": "spins opposed in none of the Co2–Ni5 pairs at 2.44 Å, all of the Co1–Ni4 pairs at 2.45 Å, none of the Ni1–Ni4 pairs at 2.45 Å, none of the Ni3–Ni4 pairs at 2.46 Å and none of the Ni5–Ni5 pairs at 3.70 Å", "energy_meV_per_magnetic_atom": 44}, {"order": "spins opposed in all of the Co2–Ni5 pairs at 2.44 Å, none of the Co1–Ni4 pairs at 2.45 Å, none of the Ni1–Ni4 pairs at 2.45 Å, none of the Ni3–Ni4 pairs at 2.46 Å and none of the Ni5–Ni5 pairs at 3.70 Å (0.4 to 0.8 μB on Ni)", "energy_meV_per_magnetic_atom": 90}]}, "ground_state": {"method": "r²SCAN", "program": "dft", "energy_above_hull_meV_per_atom": 22}, "notes_on_the_results": {"notes": ["By their coarse meshes of k-points, the list's energies can be several meV off.", "The polarisation is averaged over about 0.1 eV, and is negative since it favours the minority spin.", "This is the lowest state found from 49 collinear starts. The list's distances and energies, per Co or Ni atom, are from rougher runs with fewer k-points, on the structure relaxed from parallel spins. With the two compared states relaxed and with the full k-points, the best other state lies 10.6 meV per Co or Ni atom higher. The list leaves out further states, from +52 up."]}}